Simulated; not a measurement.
{"material": "amorphous Zr₆₀B₂₆Ta₁₄", "family": "amorphous metals", "design": {"base": "Zr", "second": "B", "second_percent": 26, "third": "Ta", "third_percent": 14, "fourth": null, "fourth_percent": 0}, "nominal_atomic_percent": {"B": 26.0, "Ta": 14.0, "Zr": 60.0}, "method": "The learned potential PET-MAD-S 1.6 cooled 6 melts of about 100 atoms (starting temperature 4300 to 4500 K) at 120 K/ps, with its pressure corrected to DFT's, to 45% of their starting temperature, and then to 300 K in a few ps. r²SCAN then relaxed each glass's atoms and volume at 0 K. So fast a quench leaves more disorder than a real glass has, and the composition may really crystallise or unmix. VASP then calculated the cells in r²SCAN at one k-point, without spin. A cell counts as relaxed if no force is over 0.15 eV/Å. A learned potential proposes how the ions follow a strain, and directions in which it slides are pinned. That can leave one cell's modulus a fifth too high. The moduli are Voigt's averages, an upper bound. Neighbours are counted within the mean of their solid-angle shells (but within 0.4 Å of the sum of their covalent radii for a pair of B or P with B, Si, P or Ge), and their means are over the atoms. The mean bond length averages each kind of bond's median. In the list of neighbours alone, the pairs of Zr with any metal are instead counted up to the first minimum in each pair's radial distribution function, pooled over our metallic glasses: 4.04 Å for Ta–Zr and 4.18 Å for Zr–Zr. Those minima are broad, and cutoffs that were 0.1 Å shorter would lower the count around Zr by 2%. The longest of those pairs needn't touch. The solid-angle shells leave out a large atom's furthest neighbours, so the mean coordination number is under this list's average of 12.9, and the mean bond length is shorter than it would be over this list's pairs. Counts up to those minima weren't in the check against measurements. The formation energy is from the elements' crystals and molecules, whose runs had their own cutoff and k-meshes, with no correction.", "check_against_measurements": {"summary": "Against measurements on amorphous metals, this method's mean error, and its root-mean-square error in a change, were: density 3% high and 9% (31 cases); Young's modulus 9% low and 17% (58 cases, and 2 with no value). Over amorphous materials of all sorts, they were 1% high and 2% for 50 bond lengths, and 1% high and 13% for 53 coordination numbers. No formation energy or thermal conductivity was compared. Magnetisations were compared almost only for alloys rich in Fe, Co and Ni. The spins start parallel, so a dilute alloy can keep a moment here and really be no ferromagnet, as Co₄₅Y₅₅ did, with 0.12 T.", "properties": {"density": {"bar": "missed, with an error in a change of 9%, against a bar of 5.5% and 80% for predicting no change", "least_change_taken_as_resolved": "10%"}, "Young's modulus": {"bar": "missed, with an error in a change of 17% (20% among films), against a bar of 11% and 81% for predicting no change", "least_change_taken_as_resolved": "22%"}}}, "density_g_per_cm3": {"mean": 7.596, "standard_error": 0.014, "cells": 6}, "youngs_modulus_gpa": null, "mean_coordination": {"mean": 11.637, "standard_error": 0.042, "cells": 6}, "mean_bond_length_angstrom": {"mean": 2.937, "standard_error": 0.004, "cells": 6}, "formation_energy_ev_per_atom": {"mean": -0.138, "standard_error": 0.005, "cells": 6}, "reuss_lower_bound_on_youngs_modulus_gpa": null, "neighbours": {"B": {"B": {"number": 0.795, "median_distance_angstrom": 1.737}, "Ta": {"number": 1.314, "median_distance_angstrom": 2.395}, "Zr": {"number": 6.096, "median_distance_angstrom": 2.551}}, "Ta": {"B": {"number": 2.44, "median_distance_angstrom": 2.395}, "Ta": {"number": 1.667, "median_distance_angstrom": 2.918}, "Zr": {"number": 9.345, "median_distance_angstrom": 3.144}}, "Zr": {"B": {"number": 2.642, "median_distance_angstrom": 2.551}, "Ta": {"number": 2.181, "median_distance_angstrom": 3.144}, "Zr": {"number": 10.039, "median_distance_angstrom": 3.286}}}, "notes_on_the_results": {"why_null": "Values of youngs_modulus_gpa and reuss_lower_bound_on_youngs_modulus_gpa that aren't known to be sound are left out.", "remarks": ["Cell 5 gave no elastic constants. The learned potential, which proposes the ions' moves, kept sliding into other minima."]}, "run_times": ["melt and quench on the learned potential PET-MAD-S 1.6 (with VASP's single points, to correct its pressure), 6 runs (100 atoms): 4,775 to 7,348 s each on 4 vCPUs (AMD EPYC, Intel Xeon).", "r²SCAN relaxation in VASP, 6 runs (100 atoms): 1,260 to 4,164 s each on 16 vCPUs (AMD EPYC, Intel Xeon).", "r²SCAN elastic constants in VASP, 5 runs (100 atoms): 2,134 to 4,987 s each on 16 vCPUs (AMD EPYC).", "r²SCAN elastic constants in VASP, with no result: 494 s on 16 vCPUs (AMD EPYC)."]}